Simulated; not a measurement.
{"formula": "Y2Pt3AlSi4", "space_group": "P-4m2", "property": "relaxed structure and formation energy", "method": {"name": "r²SCAN", "program": "dft", "known_error": "On alloys and other crystals with few anions or none in our tests, it missed measured formation enthalpies by 0.05 eV per atom and volumes by 1.5% on average. Its competing phases and elements may have used any of our builds. Put on one zero, their energies agreed within 0.13 meV per atom in nine of ten, but about one magnetic run in fifty ended in another state."}, "notes": ["A learned potential took the relaxation's first steps, and DFT finished it. No distortion of lower symmetry was looked for, except any that an order of spins or orbitals brings, so the crystal may be unstable against one.", "The values with spin–orbit coupling rest on a further run, with no atom moved. All the others leave it out.", "The hull is built from a list of measured and predicted phases of these elements, in the same method. Most of those were relaxed by a learned potential and then loosely by DFT, which in a few left the potential's cell as it was.", "In our tests the cohesive energies of 22 transition metals missed by 0.4 eV per atom on average, and a compound carries its elements' errors in proportion.", "The states at the Fermi level are averaged over about 0.1 eV.", "A label such as Pt1 counts that element's sites, in the structure's order.", "The formation energy is relative to hcp Y (ferromagnetic in r²SCAN, unlike the real metal; the moments lower that metal by about 40 meV per Y atom), fcc Pt, fcc Al and diamond Si.", "Our list of phases has no other structure of this formula, so none was compared."], "structure": {"cell": {"a": 4.05, "c": 10.463}, "sites": [["Y", "2g", 0, 0.5, 0.2494], ["Pt", "1a", 0, 0, 0], ["Pt", "2g", 0, 0.5, 0.6271], ["Al", "1b", 0.5, 0.5, 0], ["Si", "1c", 0.5, 0.5, 0.5], ["Si", "1d", 0, 0, 0.5], ["Si", "2g", 0, 0.5, 0.8548]], "relaxed_in": "r²SCAN", "before_relaxation": {"source": "a calculated one from the Alexandria database", "space_group": "P-4m2", "cell": {"a": 4.069, "c": 10.519}, "sites": [["Y", "2g", 0, 0.5, 0.248], ["Pt", "1a", 0, 0, 0], ["Pt", "2g", 0, 0.5, 0.6276], ["Al", "1b", 0.5, 0.5, 0], ["Si", "1c", 0.5, 0.5, 0.5], ["Si", "1d", 0, 0, 0.5], ["Si", "2g", 0, 0.5, 0.855]]}}, "values": {"formation_energy_eV_per_atom": -1.067, "energy_above_hull_meV_per_atom": 9, "cohesive_energy_eV_per_atom": 5.82, "band_gap_eV": 0.0, "states_at_fermi_level_per_eV_per_atom": 0.26, "unenhanced_sommerfeld_coefficient_mJ_per_K2_per_mol_of_atoms": 0.61, "density_g_per_cm3": 8.73, "volume_Å3_per_atom": 17.16, "magnetic_order": "none", "formation_energy_with_spin_orbit_eV_per_atom": -1.063, "band_gap_with_spin_orbit_eV": 0.0, "states_at_fermi_level_with_spin_orbit_per_eV_per_atom": 0.26, "dimensions_of_bonding": 3, "is_polar": false, "nearest_neighbours_Å": {"Pt–Si": 2.38, "Al–Si": 2.53, "Y–Si": 3.06}, "neighbours": {"Y": "8 Si (4 at 3.06 and 4 at 3.31 Å), 6 Pt (4 at 3.14 and 2 at 3.30 Å) and 2 Al at 3.30 Å", "Pt1": "4 Si at 2.53 Å, 4 Al at 2.86 Å and 4 Y at 3.30 Å", "Pt2": "5 Si (1 at 2.38 and 4 at 2.42 Å) and 4 Y at 3.14 Å", "Al": "4 Si at 2.53 Å, 4 Pt at 2.86 Å and 4 Y at 3.30 Å", "Si1 and Si2": "4 Pt at 2.42 Å, 4 Si at 2.86 Å and 4 Y at 3.31 Å [distorted cuboctahedron]", "Si3": "3 Pt (1 at 2.38 and 2 at 2.53 Å), 2 Al at 2.53 Å and 4 Y at 3.06 Å"}, "shortest_distances_of_other_pairs_Å": {"Pt–Pt": 3.91}, "lowest_mixture_of_other_formulas": [{"formula": "Y3Pt4Si6", "space_group": "P2_1/m", "share_of_atoms": 0.433, "formation_energy_eV_per_atom": -1.1, "structure_is_by_analogy": true}, {"formula": "Y2Pt3Si5", "space_group": "Ibam", "share_of_atoms": 0.25, "formation_energy_eV_per_atom": -1.024, "structure_is_by_analogy": true}, {"formula": "Pt2Al3", "space_group": "P-3m1", "share_of_atoms": 0.167, "formation_energy_eV_per_atom": -1.083, "structure_is_from": "the Materials Project"}, {"formula": "Y2PtSi3", "space_group": "P6/mmm", "share_of_atoms": 0.15, "formation_energy_eV_per_atom": -1.089, "structure_is_by_analogy": true}], "energy_above_that_mixture_meV_per_atom": 9}, "notes_on_the_results": {"notes": ["No lower state came from starting with parallel or opposed spins."]}, "run_times": {"relaxation_and_ground_state": ["The learned potential PET-MAD, first guess at the structure, which DFT may not use (10 atoms): 13 s on 4 vCPUs (AMD EPYC).", "r²SCAN single point, 10 runs: from 10 s (10 atoms, 196 k-points, light settings) to 48 s (20 atoms, 98 k-points, spin-polarised, light settings) on 4 vCPUs (AMD EPYC), summing to 3.8 min.", "r²SCAN single point, 2 runs (20 atoms, 108 k-points, spin-polarised, light settings): 16 to 22 s each on 16 vCPUs (AMD EPYC).", "r²SCAN relaxation, 2 runs (10 atoms, 4 steps): 10 s (256 k-points) and 12 s (486 k-points) on 16 vCPUs (AMD EPYC).", "r²SCAN single point with band energies (10 atoms, 256 k-points, bands at 126 k-points): 14 s on 16 vCPUs (AMD EPYC).", "r²SCAN single point with density of states (10 atoms, 147 k-points, 1,176-point k-mesh for the density of states): 19 s on 4 vCPUs (AMD EPYC).", "r²SCAN+SOC single point with density of states (10 atoms, 147 k-points, 1,176-point k-mesh for the density of states): 22 s on 16 vCPUs (AMD EPYC).", "Together these used 43 vCPU-minutes."]}}